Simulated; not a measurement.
{"fragment": "Ti(N(CH3)2)3", "formula": "TiC6H18N3", "face": "TiSi(210)", "about": "Part of a network of reactions for the thermal atomic layer deposition of TiSi on itself. The slab was cut from the crystal at rev-vdW-DF2's lattice (a = 6.520, b = 3.632, c = 4.994 Å), and is 8.2 Å thick, with its lowest 56% of atoms held and Si outermost. In rev-vdW-DF2 it had the lowest surface energy of 38 endings of 9 low-index faces that aren't polar, each in its smallest cell, at chemical potentials midway between those of the film's equilibria with its two neighbouring solids. In rev-vdW-DF2's tests of this slab with Cl, CO and an adatom, a finer k-mesh than the energies' moved an energy of adsorption by up to 0.005 eV (0.3%), a wider cell (where the site was the same) by 0.006 eV (0.4%), and more held layers by 0.03 eV (1.6%), where the percentages are of those energies' mean size.", "method": "Plane-wave PAW DFT. rev-vdW-DF2 made the structures and vibrations, from starts that learned potentials proposed, and r²SCAN+rVV10, optB88-vdW and RPBE are single points on those structures. optB88-vdW is close kin to rev-vdW-DF2, so their agreement shows little, and RPBE has no dispersion, so it binds large fragments too weakly. A star marks what is adsorbed. Each fragment is alone in its cell on a clean face, where a film that grows is crowded and rough. Energies are electronic, with no zero-point energy unless they say so. The slab is Ti64Si64, with its lowest 72 atoms held, in a cell of 1.95 nm² by 25 Å, with a dipole correction. Its k-mesh is 2×2 shifted for structures and 2×2 shifted for energies, which are extrapolated from a Gaussian smearing of 0.2 eV. Each energy had a search for lower electronic states. rev-vdW-DF2's also tested for a magnet, and the other methods have spin only where it found one. Free molecules and solids were relaxed in rev-vdW-DF2 too, in cells and meshes of their own, and each method has one cutoff for them and the slab. Atoms count as bonded within 1.22 times the sum of their covalent radii plus 0.1 Å, and hollows of different stacking aren't told apart. Wavenumbers are with the slab held still, so by the reduced mass the stretch of a bond to one of its atoms is too low, by up to about half where that atom is much the lighter.", "search": "The learned potential PET-MAD relaxed 112 starts, which were made by docking it at random sites. It then tried 96 changes to the lowest. Another learned potential relaxed 144 more starts. DFT relaxed 4 of the proposed structures.", "known_errors": ["Against 9 binding energies of H, O and small molecules on Ru, Rh and Ir, derived from measurements, the mean absolute error was 0.33 eV (29% of the mean size) in rev-vdW-DF2, 0.49 (43%) in r²SCAN+rVV10, 0.33 (29%) in optB88-vdW and 0.29 (25%) in RPBE. In rev-vdW-DF2, all of them were too strong. RPBE's error is mostly that of NH₃ and two alkanes, which it binds too weakly or not at all. In rev-vdW-DF2, 7 differences between them of over 0.2 eV (0.61 on average) were 25% off, and 100% had the right sign. So rev-vdW-DF2 missed our pass mark (0.2 eV and 25%, with differences under 50% off and 85% right in sign). Trends between faces are barely tested. No measured case had a halogen, a precursor or a large ligand, or was on Mo or a compound.", "In all 26 whole reactions that were checked against tabulated enthalpies (of metal halides, carbonyls and RuO₄), all four methods put the way from the gaseous precursor to the film too far uphill, by a mean 1.6 to 1.9 eV a molecule (47% to 57% of the mean size). Their spread doesn't show this error, and how it's shared among the steps is unknown.", "A random 75 early fragments were searched again, about three times as hard and from another seed. In rev-vdW-DF2 that found a state over 0.1 eV lower (3% of a mean formation energy) in 6 of them, by at most 0.8 eV. The larger ones among them had had about 50 to 65 starts on PET-MAD, where later ones have 112."], "formation_energy_eV": {"reaction": "Ti(solid) + 6 CH4(g) + 3 NH3(g) → Ti(N(CH3)2)3* + 7.5 H2(g)", "rev-vdW-DF2": 1.94, "r²SCAN+rVV10": 2.43, "optB88-vdW": 1.62, "RPBE": 5.34, "range": "3.72 eV, 131% of their mean size (0.81 eV without RPBE)", "signs": "agree"}, "in_rev-vdW-DF2": {"bonded": "Ti to 2 Si and 2 Ti; N to 1 Ti (×2)", "bonds_to_the_slab_Å": {"Ti1–Si(s)": [2.58, 2.62], "Ti1–Ti(s)": [3.1, 3.23], "N15–Ti(s)": [2.21], "N24–Ti(s)": [2.19]}, "own_bonds_Å": {"Ti1–C2": 2.61, "Ti1–N6": 1.9, "C2–N6": 1.46, "N6–C7": 1.44, "Ti1–N15": 2.13, "C11–N15": 1.49, "N15–C16": 1.48, "Ti1–N24": 2.12, "C20–N24": 1.47, "N24–C25": 1.48}, "bader_charge_e": -0.0, "bader_charges_e": {"Ti1": 1.65, "C2": 0.31, "N6": -1.1, "C7": 0.35, "C11": 0.28, "N15": -1.17, "C16": 0.3, "C20": 0.27, "N24": -1.17, "C25": 0.3}, "work_function_eV": {"clean": 4.58, "with_it": 3.71}, "d_band_centre_of_the_bonded_atoms_when_clean_eV": 0.99, "largest_move_of_a_slab_atom_Å": 0.3, "wavenumbers_cm-1": "57 67 76 88 106 123 130 149 162 181 192 197 205 213 239 245 257 260 275 289 306 323 332 338 352 414 426 481 494 551 877 881 897 997 1009 1030 1047 1053 1066 1073 1087 1099 1113 1116 1141 1182 1185 1233 1373 1377 1379 1381 1392 1403 1405 1406 1414 1419 1425 1428 1429 1431 1439 1449 1452 1470 2839 2844 2855 2856 2884 2886 2901 2903 2904 2920 2926 2928 2931 2934 2938 3005 3016 3031", "poses_and_their_eV_above_it_on_the_structures_mesh": [["Ti to 2 Si and 2 Ti; N to 1 Ti (×2)", 0.0], ["Ti to 1 Si and 3 Ti; N to 1 Ti (×2)", 0.24]], "structure_Å": "Ti1 0.00 0.00 1.70; C2 -0.69 -0.65 4.13; H3 -0.30 -1.52 4.69; H4 0.15 0.08 4.07; H5 -1.48 -0.18 4.73; N6 -1.15 -1.04 2.80; C7 -2.18 -2.04 2.85; H8 -2.53 -2.27 1.83; H9 -1.81 -2.97 3.33; H10 -3.06 -1.69 3.43; C11 1.99 -2.10 2.64; H12 1.29 -2.78 2.14; H13 1.73 -2.05 3.72; H14 3.01 -2.53 2.57; N15 1.97 -0.75 2.03; C16 2.86 0.08 2.88; H17 2.49 0.12 3.92; H18 2.95 1.10 2.49; H19 3.87 -0.35 2.90; C20 0.51 2.58 2.60; H21 1.41 2.38 2.00; H22 0.42 3.68 2.67; H23 0.66 2.19 3.63; N24 -0.69 1.98 1.97; C25 -1.84 2.25 2.86; H26 -2.13 3.31 2.81; H27 -1.59 2.02 3.91; H28 -2.70 1.64 2.56; Si(s) 0.11 0.36 -0.85; Ti(s) 2.31 -0.94 -0.14; Ti(s) -1.13 2.42 -0.13; Si(s) -0.17 -1.92 -0.08"}, "run_times": ["a search for a fragment's poses with the learned potential PET-MAD (156 atoms): 1,133 s on 16 vCPUs (Intel Xeon).", "relaxations with a learned potential, and not DFT (156 atoms): 33 s on one shared H100.", "rev-vdW-DF2 relaxation of a slab, 5 runs (128 to 156 atoms): 98 to 1,417 s each on 16 vCPUs (AMD EPYC, Intel Xeon).", "rev-vdW-DF2 single point on a slab, with a search for lower electronic states, 3 runs (128 to 156 atoms): 214 to 973 s each on 16 vCPUs (AMD EPYC, Intel Xeon).", "r²SCAN+rVV10 single point on a slab, with a search for lower electronic states, 2 runs (128 to 156 atoms): 186 to 248 s each on 16 vCPUs (AMD EPYC, Intel Xeon).", "optB88-vdW single point on a slab, with a search for lower electronic states, 2 runs (128 to 156 atoms): 58 to 204 s each on 16 vCPUs (AMD EPYC, Intel Xeon).", "RPBE single point on a slab, with a search for lower electronic states, 2 runs (128 to 156 atoms): 49 to 58 s each on 16 vCPUs (AMD EPYC).", "rev-vdW-DF2 force constants of an adsorbate by finite differences in the DFT code, 5 runs (156 atoms): 1,367 to 4,850 s each on 16 vCPUs (AMD EPYC, Intel Xeon)."]}